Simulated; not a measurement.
{"material": "Fm-3m NbN(100) on Fd-3m LiGa(111)", "family": "joints between two conductors", "design": {"substrate": "LiGa", "film": "NbN", "fit": 1}, "method": "One abrupt interface between two stoichiometric slabs in vacuum, at 0 K, with the film strained to the substrate. Indices are on the axes of each space group's standard setting. Each crystal was relaxed beforehand in r²SCAN+rVV10 in VASP. The learned potential PET-MAD ranked its faces and endings, and with D3 chose the arrangement, and but for magnetic metals and some other magnets set the film's thinning and inner displacements and each slab's far face, which DFT holds as they are. r²SCAN+rVV10 in our DFT code (PAW, 480 eV, dipole correction) relaxed up to 6 Å on each side of the interface, and the same atoms of each slab alone, for up to three pairs of endings. The values are those of the pair with the highest work of separation less the cost of its two cuts, which is the potential's less what the bare slabs gain in DFT.", "check_against_measurements": {"summary": "The works were compared with published values for 30 pairs. The 6 pairs of solid elements, whose values rest on estimated surface energies, were 0.27 J/m² off (root mean square), but the 24 of a metal on a carbide, nitride or boride, mostly measured as liquid drops and then raised by 28% (the median by which the solid metals' calculated surface energies exceed their liquids' measured surface tensions), were 1.3 J/m² too high on average, and their differences hardly beat predicting none (1.15 against 1.26 J/m²). The work functions of 41 faces, nearly all of elements, were 0.31 eV off, and 0.11 eV too low on average. Works between other compounds, and the distance, are unchecked. About a fifth of the library was added after this comparison: most of its magnets, ordered alloys and semimetals, every crystal of over 24 atoms, and those with Pr, Nd or a noble gas.", "properties": {"work of separation": {"bar": "missed, with an error in a change of 1.18 J/m², against a bar of 0.45 and 1.44 for predicting no change", "least_change_taken_as_resolved": "1.45 J/m²"}, "contact potential": {"bar": "missed, with an error in a change of 0.41 eV, against a bar of 0.30 and 0.82 for predicting no change", "least_change_taken_as_resolved": "0.45 eV"}}}, "warnings": ["Nothing tests how far the two crystals would react in time, or whether this interface could be grown. Other faces, endings or oxygen contents can give very different values."], "caution": "Some of these results are doubtful; see the notes after them.", "substrate": {"formula": "LiGa", "space_group": "Fd-3m", "lattice_lengths_A": [6.139, 6.139, 6.139], "face": "(111)", "cells_in_the_ending": 1, "outer_planes_before_relaxing": "Li, Ga at 0.9 Å, Ga at 1.8 Å, Li at 2.7 Å", "on_the_relaxed_bare_face": "each element's outermost atom lies at a depth of 0.0 Å for Li and 1.1 Å for Ga", "bare_work_function_eV": 3.13}, "film": {"formula": "NbN", "space_group": "Fm-3m", "lattice_lengths_A": [4.404, 4.404, 4.404], "face": "(100)", "cells_in_the_ending": 1, "outer_planes_before_relaxing": "NbN, NbN at 2.2 Å", "on_the_relaxed_bare_face": "each element's outermost atom lies at a depth of 0.0 Å for N and 0.4 Å for Nb", "note": "The lattice lengths are the unstrained crystal's, and the bare levels the strained film's.", "bare_work_function_eV": 3.05}, "fit": "5 cells of NbN(100) on 3 of LiGa(111), with [001] along [10-1], in 49.0 Å² and 108 atoms; the film is strained by +2.4% and −1.4% in the plane and +0.1% along its normal", "values": {"work_of_separation_J_per_m2": 1.41, "shortest_distance_across_A": 1.89, "contact_potential_eV": -0.08}, "standard_errors": {}, "definitions": {"work_of_separation_J_per_m2": "The energy to part the interface into two relaxed slabs, with the film still strained.", "shortest_distance_across_A": "The shortest distance between an atom of the substrate and one of the film.", "contact_potential_eV": "The film's work function less the substrate's, on the bare faces that join."}, "search": ["the learned potential PET-MAD, with D3's dispersion, relaxed 32 placings, and has a work of separation of 1.53 J/m² for this one", "LiGa ends, before relaxing and in one cell of its face, in Li, Ga at 0.9 Å, Ga at 1.8 Å, Li at 2.7 Å", "NbN ends, before relaxing and in one cell of its face, in NbN, NbN at 2.2 Å"], "other_endings": [], "bonding": "shortest distance across 1.89 Å (N–Li, the film's atom first); contacts within 1.17 times their covalent radii and 0.7 Å of both atoms' shortest: N–Li 6.1 per nm² at 1.89–1.96 Å, Nb–Ga 4.1 per nm² at 3.08–3.11 Å, Nb–Li 2.0 per nm² at 3.40 Å", "structure": {"cell_A": [[4.341, 0.0, 0.0], [-2.17, 11.278, 0.0], [0.0, 0.0, 40.32]], "symbols": "Li Ga Ga Li Li Ga Ga Li Li Ga Ga Li Li Ga Ga Li Li Ga Ga Li Li Ga Ga Li Li Ga Ga Li Li Ga Ga Li Li Ga Ga Li Li Ga Ga Li Li Ga Ga Li Li Ga Ga Li Nb N Nb N Nb N Nb N Nb N Nb N Nb N Nb N Nb N Nb N Nb N Nb N Nb N Nb N Nb N Nb N Nb N Nb N Nb N Nb N Nb N Nb N Nb N Nb N Nb N Nb N Nb N Nb N Nb N Nb N", "substrate_atoms": 48, "positions_from_the_learned_potential_A": [[4.34, 0.0, 6.81], [2.17, 1.25, 7.85], [0.0, 2.5, 8.57], [2.17, 11.28, 9.55], [2.17, 1.25, 10.5], [-0.0, 2.5, 11.38], [0.0, 0.0, 12.26], [2.17, 1.25, 13.15], [-0.0, 2.51, 14.04], [0.0, 0.0, 14.92], [2.17, 1.29, 15.79], [-0.0, 2.06, 17.01], [2.17, 11.2, 19.23], [2.17, 1.25, 18.82], [-0.0, 2.63, 19.58], [2.17, 3.98, 20.24], [2.17, 3.76, 6.81], [-0.0, 5.01, 7.85], [2.17, 6.26, 8.57], [2.17, 3.76, 9.55], [-0.0, 5.01, 10.5], [2.17, 6.26, 11.38], [2.17, 3.76, 12.26], [0.0, 5.01, 13.15], [2.17, 6.27, 14.04], [2.17, 3.76, 14.92], [0.0, 4.94, 15.79], [2.17, 6.27, 16.63], [2.17, 3.69, 17.56], [0.0, 4.97, 18.41], [2.18, 6.31, 19.21], [0.0, 6.6, 20.48], [-0.0, 7.52, 6.81], [2.17, 8.77, 7.85], [0.0, 10.02, 8.57], [-0.0, 7.52, 9.55], [2.17, 8.77, 10.5], [-0.0, 10.02, 11.38], [-0.0, 7.52, 12.26], [2.17, 8.77, 13.15], [0.0, 10.03, 14.04], [-0.0, 7.52, 14.92], [2.17, 8.8, 15.72], [-0.0, 10.24, 16.99], [0.0, 7.48, 17.68], [2.17, 8.77, 18.2], [0.0, 9.65, 19.59], [2.18, 8.52, 20.59], [-0.09, 10.74, 33.23], [2.08, 10.74, 33.51], [2.08, 10.74, 31.31], [-0.09, 10.75, 31.13], [-0.09, 10.73, 28.97], [2.08, 10.73, 28.97], [2.23, 10.67, 26.82], [0.07, 10.99, 26.79], [-0.02, 10.68, 24.6], [2.16, 10.97, 24.65], [2.19, 10.82, 22.57], [0.01, 10.96, 22.43], [2.08, 3.97, 33.23], [-0.09, 3.97, 33.51], [-0.09, 3.98, 31.31], [2.08, 3.98, 31.13], [2.08, 3.97, 28.97], [-0.09, 3.97, 28.97], [-0.1, 4.15, 26.87], [2.06, 4.06, 26.64], [2.14, 4.14, 24.37], [-0.03, 4.02, 24.62], [-0.01, 3.88, 22.39], [2.17, 4.03, 22.18], [-0.09, 1.71, 33.23], [2.08, 1.71, 33.51], [2.08, 1.72, 31.31], [-0.09, 1.72, 31.13], [-0.09, 1.71, 28.97], [2.08, 1.71, 28.97], [2.25, 1.96, 26.88], [0.06, 1.81, 26.75], [-0.0, 1.89, 24.49], [2.17, 1.8, 24.61], [2.18, 1.86, 22.47], [0.01, 1.7, 22.32], [2.08, 8.48, 33.23], [-0.09, 8.48, 33.51], [-0.09, 8.49, 31.31], [2.08, 8.49, 31.13], [2.08, 8.48, 28.97], [-0.09, 8.48, 28.97], [0.06, 8.72, 26.8], [2.24, 8.42, 26.79], [2.14, 8.71, 24.6], [-0.03, 8.4, 24.61], [0.01, 8.83, 22.46], [2.17, 8.57, 22.46], [-0.09, 6.22, 33.23], [2.08, 6.23, 33.51], [2.08, 6.23, 31.31], [-0.09, 6.23, 31.13], [-0.09, 6.22, 28.97], [2.08, 6.22, 28.97], [2.26, 6.18, 26.83], [0.08, 6.42, 26.75], [-0.03, 6.16, 24.48], [2.14, 6.42, 24.6], [2.18, 6.18, 22.39], [-0.0, 6.29, 22.35]], "relaxed_positions_A": [[4.34, 0.0, 6.81], [2.17, 1.25, 7.85], [0.0, 2.5, 8.57], [2.17, 11.28, 9.55], [2.17, 1.25, 10.5], [-0.0, 2.5, 11.38], [0.0, 0.0, 12.26], [2.17, 1.25, 13.15], [0.0, 2.51, 14.04], [0.0, 0.0, 14.92], [2.17, 1.27, 15.78], [-0.01, 2.0, 17.06], [2.17, 11.2, 19.33], [2.16, 1.32, 18.93], [0.0, 2.65, 19.63], [2.17, 3.98, 20.34], [2.17, 3.76, 6.81], [-0.0, 5.01, 7.85], [2.17, 6.26, 8.57], [2.17, 3.76, 9.55], [-0.0, 5.01, 10.5], [2.17, 6.26, 11.38], [2.17, 3.76, 12.26], [0.0, 5.01, 13.15], [2.17, 6.27, 14.04], [2.17, 3.76, 14.92], [0.0, 4.92, 15.79], [2.17, 6.24, 16.64], [2.16, 3.68, 17.59], [-0.01, 4.98, 18.43], [2.17, 6.29, 19.23], [0.01, 6.59, 20.59], [-0.0, 7.52, 6.81], [2.17, 8.77, 7.85], [0.0, 10.02, 8.57], [-0.0, 7.52, 9.55], [2.17, 8.77, 10.5], [-0.0, 10.02, 11.38], [0.0, 7.52, 12.26], [2.17, 8.77, 13.15], [0.0, 10.03, 14.04], [0.0, 7.52, 14.92], [2.17, 8.79, 15.73], [0.0, 10.26, 17.03], [-0.01, 7.49, 17.68], [2.16, 8.79, 18.26], [-0.0, 9.62, 19.62], [2.17, 8.46, 20.7], [0.02, 10.67, 33.36], [2.19, 10.67, 33.64], [2.18, 10.68, 31.44], [0.01, 10.68, 31.26], [0.01, 10.67, 29.1], [2.18, 10.67, 29.1], [2.17, 10.65, 26.9], [0.0, 11.0, 26.9], [0.01, 10.7, 24.72], [2.18, 11.02, 24.75], [2.18, 10.78, 22.7], [0.01, 10.96, 22.5], [2.19, 3.9, 33.36], [0.02, 3.9, 33.64], [0.01, 3.91, 31.44], [2.18, 3.91, 31.26], [2.18, 3.9, 29.1], [0.01, 3.9, 29.1], [-0.07, 4.22, 27.0], [2.11, 4.04, 26.79], [2.21, 4.2, 24.51], [0.04, 4.07, 24.77], [-0.01, 3.75, 22.51], [2.16, 3.98, 22.3], [0.02, 1.64, 33.36], [2.19, 1.65, 33.64], [2.18, 1.65, 31.44], [0.01, 1.65, 31.26], [0.01, 1.64, 29.1], [2.18, 1.64, 29.1], [2.17, 1.95, 27.03], [-0.01, 1.83, 26.9], [0.0, 1.95, 24.57], [2.18, 1.83, 24.7], [2.19, 1.78, 22.6], [0.02, 1.62, 22.38], [2.19, 8.41, 33.36], [0.02, 8.41, 33.64], [0.01, 8.42, 31.44], [2.18, 8.42, 31.26], [2.18, 8.41, 29.1], [0.01, 8.41, 29.1], [0.02, 8.74, 26.99], [2.19, 8.42, 26.94], [2.17, 8.71, 24.75], [0.0, 8.44, 24.79], [0.01, 8.83, 22.63], [2.18, 8.53, 22.58], [0.02, 6.16, 33.36], [2.19, 6.16, 33.64], [2.18, 6.17, 31.44], [0.01, 6.17, 31.26], [0.01, 6.15, 29.1], [2.18, 6.15, 29.1], [2.25, 6.16, 26.93], [0.06, 6.45, 26.89], [-0.02, 6.2, 24.65], [2.15, 6.45, 24.73], [2.18, 6.12, 22.58], [0.01, 6.3, 22.5]], "largest_force_eV_per_A": 0.073}, "notes_on_the_results": {"warnings": ["The joined cell has rearranged, moving an atom of Li in LiGa by 2.9 Å, and another search could end elsewhere."]}, "run_times": ["structure search with the learned potential PET-MAD and D3 (108 atoms): 126 s on 16 vCPUs (Intel Xeon).", "r²SCAN+rVV10 relaxation of a slab in our DFT code, 3 runs (48 to 108 atoms): 109 to 751 s each on 16 vCPUs (Intel Xeon).", "r²SCAN+rVV10 single point of a slab in our DFT code, 3 runs (48 to 108 atoms): 85 to 272 s each on 16 vCPUs (Intel Xeon)."]}